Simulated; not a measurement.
{"material": "Au(111) on PbWO₄(101) (scheelite structure)", "family": "metal films on oxides and halides", "design": {"metal": "Au(111)", "substrate": "PbWO4(101)"}, "interface": "Au(111) on PbWO₄(101) (scheelite structure)", "metal_structure": "fcc", "model": "A clean film on a clean face, at 0 K. It is strained to a common cell with at least six of its atoms to a layer, and never to a smaller one or a multiple of that, even where the two lattices match, so it usually meets the face at many different sites. The work of adhesion is the work to part them, or twice the metal's surface energy if that is less. The contact angle follows from it by the Young–Dupré equation.", "method": "r²SCAN+rVV10 with PAW at 450 eV, in the DFT code. The learned potential PET-MAD searched for the face's reconstruction and the film's placing, and DFT relaxed the lowest that it found, with the ceramic's lower half held and the film's outer layers rigid. There is no dipole correction. Each material's crystal and surface energy, and an insulator's band edges, were calculated once beforehand, and aren't among this design's timed runs.", "check_against_measurements": {"summary": "The work of adhesion was compared with published wetting, mostly read at second hand (Harding 1970, Ogino 1973, Li 1992, Gladkikh 2015, and others). Nearly all is of liquid drops, whose works were divided by 0.78, the median ratio of the liquids' measured tensions to the calculated surface energies. On 46 pairs, changes were 0.73 J/m² off, against 0.84 for predicting none, but changes of substrate alone were no better than predicting none, and Fe, Co and Ni on silica came out about 1 J/m² too low. So the least change is supported only for a change of metal. A single contact angle, fitted to all pairs, does better, at 0.60. Pairs that reacted in the laboratory were left out, though some are allowed here, such as Ti on MgO. The angle was not scored, and the height and the barrier are unchecked. Three pairs that were found later, on Y₂O₃ and BaTiO₃, were missed by 0.4 to 0.6 J/m², and leave those figures nearly as they are. Only 16 of the listed crystals were compared, so the rest are unchecked, as are films of Sb, Bi and compounds.", "properties": {"work of adhesion": {"bar": "missed, with an error in a change of 0.73 J/m² where at most 0.45 was allowed, and 73% of signs right where 80% were needed", "least_change_taken_as_resolved": "0.8 J/m²"}}, "failed": {"a work of adhesion's change between two substrates": "an error in a change of 0.68 J/m², against a bar of 0.45 and 0.60 for predicting no change"}}, "known_limit": "The work to part is the strained film's, while the metal's surface energy is the unstrained one. The contact angle, the cap on the work of adhesion and any interface energy therefore mix the two, and may be biased where the strain changes the film's area by over 5%, as it does in this cell. The size of that bias wasn't calculated.", "warnings": ["There is no Hubbard U, and no spin unless the metal is a magnet, so electrons that pass to the oxide's cations are poorly described.", "There is no spin–orbit coupling, which weakens the bonds of metallic bismuth, and lowers the conduction edge of a compound of lead or bismuth."], "work_of_adhesion_J_per_m2": 0.53, "work_to_part_J_per_m2": 0.53, "work_to_part_before_sides_relax_J_per_m2": 0.56, "work_to_part_by_PET_MAD_J_per_m2": 0.17, "given_back_as_sides_relax_J_per_m2": {"film": 0.0, "ceramic": 0.02}, "contact_angle_degrees": 125, "metal_surface_energy_J_per_m2": 1.22, "ceramic_surface_energy_mean_of_both_faces_J_per_m2": 0.5, "first_layer_above_highest_ceramic_atom_angstrom": 2.56, "first_layer_to_nearest_ceramic_atom": {"Au–Pb": {"least_angstrom": 3.01, "mean_angstrom": 3.64, "film_atoms": 14, "film_atoms_near_the_least": 5, "near_means_within_angstrom": 0.35}, "Au–O": {"least_angstrom": 2.56, "mean_angstrom": 3.34, "film_atoms": 14, "film_atoms_near_the_least": 2, "near_means_within_angstrom": 0.35}, "Au–W": {"least_angstrom": 3.82, "mean_angstrom": 4.5, "film_atoms": 14, "film_atoms_near_the_least": 4, "near_means_within_angstrom": 0.35}}, "in_the_top_angstrom_of_a_cell_of_the_bare_face": "3 O and 1 Pb", "area_angstrom2": 107.3, "film_principal_strains": [0.0509, 0.0018], "angle_as_laid_between_film_shortest_in_plane_bond_and_face_shortest_repeat_degrees": 9.1, "k_mesh": [3, 3, 1], "electron_barrier_with_HSE06_edges_eV": 2.54, "ceramic_HSE06_gap_on_its_mesh_eV": 4.36, "barrier_range_over_the_middle_atoms_eV": 0.26, "barrier_definition": "The bulk's HSE06 conduction edge, lined up on the electrostatic potential at the slab's middle atoms, less the slab's r²SCAN+rVV10 Fermi level. The range is the span of those atoms' line-ups. That span is between single sites of a thin, relaxed slab, and isn't the mean's error. In 173 test designs the innermost atoms alone moved the mean by at most about 0.25 eV.", "bulk_HSE06_and_r2SCAN_edges_seconds_on_16_CPUs": 376, "crystals": ["PbWO₄ is indexed in I41/a, with a = 5.452 Å, c = 11.933 Å, as DFT relaxed it. It started from the Crystallography Open Database's entry 9009813, which PET-MAD relaxed first."], "structure_relaxed_by_PET_MAD": {"cell_angstrom": [[-9.196, -5.035, 0.0], [2.919, -10.07, 0.0], [0.0, 0.0, 29.278]], "elements": ["Pb", "Pb", "Pb", "O", "O", "O", "O", "O", "O", "O", "O", "O", "W", "W", "W", "O", "O", "O", "O", "O", "O", "W", "W", "W", "O", "O", "O", "O", "O", "O", "O", "O", "O", "Pb", "Pb", "Pb", "Pb", "Pb", "Pb", "O", "O", "O", "O", "O", "O", "O", "O", "O", "W", "W", "W", "O", "O", "O", "O", "O", "O", "W", "W", "W", "O", "O", "O", "O", "O", "O", "O", "O", "O", "Pb", "Pb", "Pb", "Au", "Au", "Au", "Au", "Au", "Au", "Au", "Au", "Au", "Au", "Au", "Au", "Au", "Au", "Au", "Au", "Au", "Au", "Au", "Au", "Au", "Au", "Au", "Au", "Au", "Au", "Au", "Au", "Au", "Au", "Au", "Au", "Au", "Au", "Au", "Au", "Au", "Au", "Au", "Au", "Au", "Au", "Au", "Au", "Au", "Au", "Au", "Au", "Au", "Au", "Au", "Au", "Au", "Au", "Au", "Au"], "positions_angstrom": [[-8.578, -5.43, 5.634], [-3.567, -10.464, 5.634], [-1.475, -5.43, 5.634], [-3.971, -6.171, 5.5], [-1.878, -1.136, 5.5], [-6.063, -11.206, 5.5], [-6.701, -6.939, 6.036], [-1.69, -11.974, 6.036], [0.403, -6.939, 6.036], [0.573, -4.142, 6.412], [-6.531, -4.142, 6.412], [-1.52, -9.177, 6.412], [-5.043, -6.912, 6.676], [-2.95, -1.877, 6.676], [-7.135, -11.947, 6.676], [-4.467, -8.626, 6.914], [-2.374, -3.591, 6.914], [-6.559, -13.661, 6.914], [0.058, -1.549, 7.589], [-4.127, -11.619, 7.589], [-2.034, -6.584, 7.589], [0.639, -3.242, 7.921], [-3.546, -13.312, 7.921], [-1.454, -8.277, 7.921], [-4.931, -6.034, 8.24], [0.08, -11.069, 8.24], [-7.024, -11.069, 8.24], [-6.93, -8.171, 8.644], [-4.838, -3.136, 8.644], [0.174, -8.171, 8.644], [-0.382, -4.162, 9.067], [-7.486, -4.162, 9.067], [-2.475, -9.197, 9.067], [-5.011, -9.726, 9.182], [-2.919, -4.692, 9.182], [2.092, -9.726, 9.182], [-6.39, -6.159, 10.422], [-1.379, -11.19, 10.45], [0.712, -6.158, 10.424], [0.225, -1.754, 10.528], [-3.961, -11.851, 10.542], [-1.87, -6.807, 10.546], [-4.535, -7.802, 10.967], [-2.445, -2.756, 10.978], [-6.626, -12.83, 10.942], [-6.496, -9.938, 11.352], [-4.408, -4.905, 11.438], [0.598, -9.935, 11.443], [-0.804, -2.633, 11.685], [-4.997, -12.723, 11.69], [-2.9, -7.685, 11.698], [-0.214, -4.312, 12.016], [-7.283, -4.318, 12.011], [-2.273, -9.351, 12.04], [-6.965, -7.344, 12.663], [-1.936, -12.366, 12.701], [0.189, -7.313, 12.695], [-6.378, -9.04, 12.904], [-4.321, -3.996, 12.979], [0.772, -9.0, 12.962], [-2.817, -6.763, 13.207], [-0.726, -1.726, 13.205], [-4.897, -11.782, 13.194], [-4.717, -8.988, 13.557], [-2.675, -3.965, 13.654], [2.46, -8.942, 13.519], [-7.418, -9.801, 14.104], [-5.406, -4.7, 14.2], [-0.213, -9.686, 14.272], [-7.931, -5.552, 13.994], [-2.991, -10.562, 14.004], [-0.854, -5.52, 14.007], [-7.422, -6.932, 16.76], [-8.972, -9.411, 16.77], [-7.473, -11.944, 16.741], [-8.935, -4.375, 16.745], [-12.014, -9.414, 16.758], [-10.577, -11.965, 16.758], [-9.043, -14.462, 16.668], [-10.471, -6.927, 16.729], [-13.581, -11.947, 16.728], [-12.121, -14.441, 16.793], [-13.492, -6.922, 16.761], [-5.941, -9.426, 16.751], [-13.678, -17.001, 16.732], [-15.029, -9.406, 16.711], [-7.387, -5.191, 19.07], [-8.957, -7.7, 19.102], [-7.477, -10.247, 19.096], [-5.98, -12.762, 19.105], [-11.994, -7.721, 19.106], [-10.505, -10.245, 19.098], [-9.023, -12.78, 19.051], [-10.468, -5.195, 19.056], [-13.562, -10.236, 19.081], [-12.073, -12.75, 19.109], [-10.562, -15.27, 19.078], [-15.109, -12.756, 19.091], [-13.63, -15.286, 19.097], [-15.049, -7.723, 19.073], [-7.381, -3.499, 21.41], [-8.935, -6.016, 21.41], [-7.444, -8.534, 21.41], [-5.953, -11.051, 21.41], [-11.979, -6.016, 21.41], [-10.488, -8.534, 21.41], [-8.998, -11.051, 21.41], [-7.507, -13.568, 21.41], [-13.533, -8.534, 21.41], [-12.042, -11.051, 21.41], [-10.551, -13.568, 21.41], [-15.086, -11.051, 21.41], [-13.596, -13.568, 21.41], [-12.105, -16.086, 21.41], [-7.423, -6.855, 23.778], [-8.977, -9.373, 23.778], [-7.486, -11.89, 23.778], [-8.914, -4.338, 23.778], [-12.021, -9.373, 23.778], [-10.53, -11.89, 23.778], [-9.04, -14.408, 23.778], [-10.467, -6.855, 23.778], [-13.575, -11.89, 23.778], [-12.084, -14.408, 23.778], [-13.512, -6.855, 23.778], [-5.932, -9.373, 23.778], [-13.638, -16.925, 23.778], [-15.065, -9.373, 23.778]]}, "structure_relaxed_by_DFT": {"cell_angstrom": [[-9.196, -5.035, 0.0], [2.919, -10.07, 0.0], [0.0, 0.0, 29.278]], "elements": ["Pb", "Pb", "Pb", "O", "O", "O", "O", "O", "O", "O", "O", "O", "W", "W", "W", "O", "O", "O", "O", "O", "O", "W", "W", "W", "O", "O", "O", "O", "O", "O", "O", "O", "O", "Pb", "Pb", "Pb", "Pb", "Pb", "Pb", "O", "O", "O", "O", "O", "O", "O", "O", "O", "W", "W", "W", "O", "O", "O", "O", "O", "O", "W", "W", "W", "O", "O", "O", "O", "O", "O", "O", "O", "O", "Pb", "Pb", "Pb", "Au", "Au", "Au", "Au", "Au", "Au", "Au", "Au", "Au", "Au", "Au", "Au", "Au", "Au", "Au", "Au", "Au", "Au", "Au", "Au", "Au", "Au", "Au", "Au", "Au", "Au", "Au", "Au", "Au", "Au", "Au", "Au", "Au", "Au", "Au", "Au", "Au", "Au", "Au", "Au", "Au", "Au", "Au", "Au", "Au", "Au", "Au", "Au", "Au", "Au", "Au", "Au", "Au", "Au", "Au", "Au"], "positions_angstrom": [[-8.578, -5.43, 5.634], [-3.567, -10.464, 5.634], [-1.475, -5.43, 5.634], [-3.971, -6.171, 5.5], [-1.878, -1.136, 5.5], [-6.063, -11.206, 5.5], [-6.701, -6.939, 6.036], [-1.69, -11.974, 6.036], [0.403, -6.939, 6.036], [0.573, -4.142, 6.412], [-6.531, -4.142, 6.412], [-1.52, -9.177, 6.412], [-5.043, -6.912, 6.676], [-2.95, -1.877, 6.676], [-7.135, -11.947, 6.676], [-4.467, -8.626, 6.914], [-2.374, -3.591, 6.914], [-6.559, -13.661, 6.914], [0.058, -1.549, 7.589], [-4.127, -11.619, 7.589], [-2.034, -6.584, 7.589], [0.639, -3.242, 7.921], [-3.546, -13.312, 7.921], [-1.454, -8.277, 7.921], [-4.931, -6.034, 8.24], [0.08, -11.069, 8.24], [-7.024, -11.069, 8.24], [-6.93, -8.171, 8.644], [-4.838, -3.136, 8.644], [0.174, -8.171, 8.644], [-0.382, -4.162, 9.067], [-7.486, -4.162, 9.067], [-2.475, -9.197, 9.067], [-5.011, -9.726, 9.182], [-2.919, -4.692, 9.182], [2.092, -9.726, 9.182], [-6.389, -6.158, 10.418], [-1.373, -11.197, 10.425], [0.72, -6.166, 10.417], [0.23, -1.738, 10.516], [-3.948, -11.823, 10.513], [-1.864, -6.788, 10.521], [-4.528, -7.787, 10.948], [-2.436, -2.763, 10.979], [-6.614, -12.823, 10.956], [-6.481, -9.951, 11.368], [-4.395, -4.919, 11.444], [0.619, -9.949, 11.405], [-0.792, -2.627, 11.674], [-4.976, -12.697, 11.675], [-2.892, -7.67, 11.674], [-0.188, -4.302, 12.003], [-7.272, -4.295, 11.998], [-2.261, -9.339, 11.997], [-6.976, -7.362, 12.661], [-1.947, -12.383, 12.699], [0.162, -7.345, 12.681], [-6.37, -9.048, 12.92], [-4.325, -4.012, 12.99], [0.746, -9.034, 12.948], [-2.812, -6.758, 13.187], [-0.741, -1.724, 13.194], [-4.894, -11.769, 13.182], [-4.702, -8.964, 13.548], [-2.687, -3.97, 13.684], [2.413, -8.965, 13.566], [-7.398, -9.818, 14.121], [-5.421, -4.74, 14.18], [-0.293, -9.763, 14.181], [-7.934, -5.534, 13.981], [-2.931, -10.529, 13.978], [-0.834, -5.528, 13.98], [-7.447, -6.944, 16.754], [-9.008, -9.422, 16.777], [-7.514, -11.964, 16.739], [-8.964, -4.396, 16.762], [-12.032, -9.428, 16.741], [-10.593, -11.976, 16.748], [-9.076, -14.486, 16.691], [-10.491, -6.932, 16.726], [-13.601, -11.968, 16.722], [-12.15, -14.466, 16.78], [-13.532, -6.939, 16.767], [-5.96, -9.445, 16.728], [-13.702, -17.013, 16.738], [-15.059, -9.424, 16.727], [-7.389, -5.192, 19.034], [-8.963, -7.701, 19.058], [-7.477, -10.242, 19.042], [-5.994, -12.764, 19.058], [-12.0, -7.726, 19.047], [-10.514, -10.244, 19.053], [-9.033, -12.769, 19.025], [-10.479, -5.206, 19.032], [-13.56, -10.241, 19.029], [-12.081, -12.753, 19.058], [-10.574, -15.267, 19.039], [-15.111, -12.759, 19.036], [-13.643, -15.287, 19.05], [-15.059, -7.722, 19.042], [-7.366, -3.492, 21.307], [-8.92, -6.01, 21.307], [-7.429, -8.527, 21.307], [-5.938, -11.044, 21.307], [-11.964, -6.01, 21.307], [-10.473, -8.527, 21.307], [-8.982, -11.044, 21.307], [-7.492, -13.562, 21.307], [-13.518, -8.527, 21.307], [-12.027, -11.044, 21.307], [-10.536, -13.562, 21.307], [-15.071, -11.044, 21.307], [-13.58, -13.562, 21.307], [-12.09, -16.079, 21.307], [-7.408, -6.849, 23.674], [-8.961, -9.366, 23.674], [-7.471, -11.884, 23.674], [-8.898, -4.331, 23.674], [-12.006, -9.366, 23.674], [-10.515, -11.884, 23.674], [-9.024, -14.401, 23.674], [-10.452, -6.849, 23.674], [-13.559, -11.884, 23.674], [-12.069, -14.401, 23.674], [-13.497, -6.849, 23.674], [-5.917, -9.366, 23.674], [-13.622, -16.918, 23.674], [-15.05, -9.366, 23.674]]}, "run_times": ["search of a film's placings with PET-MAD (128 atoms): 142 s on 16 vCPUs (AMD EPYC).", "r²SCAN+rVV10 relaxation of a slab, 5 runs (56 to 128 atoms): 66 to 407 s each on 16 vCPUs (AMD EPYC, Intel Xeon).", "r²SCAN+rVV10 levels of a slab (128 atoms): 314 s on 16 vCPUs (Intel Xeon)."]}